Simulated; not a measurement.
{"formula": "Ra2TaMoO6", "space_group": "Fm-3m", "property": "refractive index and optical absorption", "method": {"name": "r²SCAN+U by independent particles, moved to HSE06's gap, without excitons, local fields, phonons or spin–orbit coupling", "program": "dft", "known_error": "We have no test on magnets, and in our tests on 54 other crystals with direct gaps over 1.2 eV, it missed the refractive index measured below the gap by 3% on average."}, "notes": ["In a magnet one shift for all transitions is crude, and those within an ion's own shell, which colour many such crystals, are missing. Its magnetic order, with its orbitals, has less symmetry than the given structure, and so adds to any difference between polarisations. Domains, or warmth, would average that part out.", "Spin–orbit coupling, which is left out, may change the gap and this spectrum.", "The onsets share the error of HSE06's gap. In our one test on a magnet of a 4d or 5d metal HSE06's gap was about 2 eV wider than the measured one, and in 44 magnetic insulators of 3d metals it missed by 0.7 eV on average.", "The remaining notes are on the crystal's structure and ground state.", "Nearly all the compounds of Ra from which the hull is built are copies of like elements' compounds, so a missing competing phase is likelier than usual.", "The gap in r²SCAN+U may be too narrow, but a U on Mo or W can also open a gap in a crystal that is really a metal.", "r²SCAN+U can choose the wrong magnetic order, or give one to a crystal that really has none."], "caution": "Some of these results are doubtful; see the notes after them.", "values": {"refractive_index_at_long_wavelengths": 2.32, "electronic_permittivity": 5.39, "refractive_index_at_589_nm": 2.46, "abbe_number": null, "onset_of_direct_absorption_at_1_per_μm_eV": 3.08, "onset_above_band_gap_eV": 1.29, "onset_of_direct_absorption_at_10_per_μm_eV": 3.19, "direct_absorption_at_589_nm_per_μm": 0, "efficiency_of_an_ideal_solar_cell_0.5_μm_thick_by_direct_absorption_percent": 2.5}, "structure": {"cell": {"a": 8.325}, "sites": [["Ra", "8c", 0.25, 0.25, 0.25], ["Ta", "4a", 0, 0, 0], ["Mo", "4b", 0.5, 0.5, 0.5], ["O", "24e", 0.241, 0, 0]], "relaxed_in": "r²SCAN+U (U = 2.7 eV on Mo)", "starting_structure": "a guess, made by putting other elements into another crystal's structure, with its cell estimated from like compounds, by learned potentials and a fit to DFT's volumes"}, "ground_state": {"method": "r²SCAN+U", "program": "dft", "energy_above_hull_meV_per_atom": 0, "magnetic_order": "antiferromagnetic"}, "notes_on_the_results": {"notes": ["Every transition is moved down by 0.29 eV, which makes the least direct gap 2.24 eV, as in HSE06. The band gap in HSE06 is 1.79 eV, and without phonons nothing is absorbed between the two.", "The transition across r²SCAN+U's least direct gap is weak: its Kane energy 2|p|²/m is 0.03 eV, as a mean over polarisations. That is summed over the 2 transitions within about 0.03 eV of the lowest. The first transition at that point whose mean Kane energy is 1 eV or more lies 0.94 eV higher.", "Direct absorption that is under 1 per μm, but can still matter in a thick piece, begins at the least direct gap of 2.24 eV.", "The polarisations' onsets lie close together: their spread, from where one reaches 1 per μm to where all do, is 0.07 eV.", "Up to 9 eV, the mean ε₂, smoothed by 0.1 eV, has peaks of 6.9 at 3.3 eV and 6.4 at 5.8 eV.", "The mean index rises by 0.1532 from 656 to 486 nm, for an Abbe number of 9.6, which doesn't count, since the crystal absorbs at or near those wavelengths.", "Sunlight (AM1.5G) offers 19.9 mA/cm² above the band gap of 1.79 eV, of which a film 500 nm thick on a mirror, with no reflection at its front, absorbs 1.9 by direct transitions. With only the radiative loss of a perfect absorber with that gap, a film's efficiency would be 2.5%. With so indirect a gap a real film also absorbs with a phonon's help, as silicon does, and could be far more efficient.", "The order of its spins splits polarisations that the given structure makes alike, so the spread of the onsets is unsure, and the birefringence may owe something to that order.", "HSE06 can hold up moments and open a false gap in a compound of a 4d or 5d metal that is really a metal, as many ruthenates and molybdates are.", "The remaining notes are on the crystal's structure and ground state.", "The lowest calculated mixture of competing phases rests on the fitted energy of Mo, with which that metal's compounds are usually off by 0.1 eV for each of its atoms, and seldom by over 0.3. Alloys and other metal-rich compounds of Mo are left out in r²SCAN+U, and one of them might lower the mixture."]}, "run_times": {"this_property": ["HSE06 single point with band energies (20 atoms, 3×3×3 k-mesh, bands at 5 k-points, spin-polarised): 28 s on 32 vCPUs (Intel Xeon).", "PBEsol+U single point (20 atoms, 8 k-points, spin-polarised): 19 s on 4 vCPUs (Intel Xeon).", "HSE06 single point (20 atoms, 3×3×3 k-mesh, spin-polarised): 24 s on 16 vCPUs (Intel Xeon).", "r²SCAN+U single point with independent-particle optics, 2 runs (20 atoms, 150 k-points, spin-polarised): 29 s (1 k-point for the optics, 72 empty bands) and 15 min (102 empty bands, k·p interpolation between the k-points) on 16 vCPUs (Intel Xeon).", "Together these used 4.6 vCPU-hours."]}}